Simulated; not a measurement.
{"formula": "CsZrBS4", "space_group": "P2_1/m", "property": "effective masses", "method": {"name": "r²SCAN without spin–orbit coupling or phonons, as the bare bands' conductivity masses, averaged over each edge's carriers at 300 K", "program": "The DFT code and BoltzTraP2 26.3.1", "known_error": "In our tests against HSE06 with spin–orbit coupling, r²SCAN's mean masses were 8% off for the electrons of 12 semiconductors and 13% off for the holes of nine, which were mostly too light."}, "notes": ["A carrier's mass is the harmonic mean over directions.", "The distance to the next band is the least at one k-point, among the states within 0.1 eV of the edge.", "Values are capped at 50 mₑ. A heavier mass is only rough, and the interpolation's noise can make it far too light.", "Coordinates of k are in the reciprocal axes of the conventional cell.", "The remaining notes are on the crystal's structure and ground state.", "The gap in r²SCAN is typically 20 to 30% too narrow, by our tests."], "structure": {"cell": {"a": 5.843, "b": 6.416, "c": 9.066, "beta": 106.05}, "sites": [["Cs", "2e", 0.2228, 0.25, 0.4405], ["Zr", "2e", 0.6799, 0.25, 0.955], ["B", "2e", 0.1377, 0.25, 0.8485], ["S", "2e", 0.1291, 0.25, 0.0579], ["S", "2e", 0.8215, 0.25, 0.7138], ["S", "4f", 0.3235, 0.0095, 0.8145]], "relaxed_in": "r²SCAN", "starting_structure": "a calculated one from the Alexandria database"}, "values": {"electron_mass_mₑ": 1.5, "electron_masses_by_direction_mₑ": {"along b": 0.75, "at 19° from a": 1.9, "at 19° from the normal to the ab plane": 6.6}, "electron_density_of_states_mass_mₑ": 1.9, "effective_density_of_conduction_states_at_300_K_per_cm3": 6.7e+19, "conduction_bottom_at": "zone-boundary point k = (0.5, 0, 0)", "distance_to_the_next_conduction_band_eV": 0.32, "hole_mass_mₑ": 0.99, "hole_masses_by_direction_mₑ": {"along b": 0.37, "along a": 2.9, "normal to the ab plane": "over 50"}, "hole_density_of_states_mass_mₑ": 3.8, "effective_density_of_valence_states_at_300_K_per_cm3": 1.9e+20, "valence_top_at": "near k = (0.22, 0, 0.22)", "distance_to_the_next_valence_band_eV": 0.47}, "ground_state": {"method": "r²SCAN", "program": "dft", "energy_above_hull_meV_per_atom": 29, "magnetic_order": "none"}, "notes_on_the_results": {"notes": ["Holes, whose edge lies at a point near k = (0.22, 0, 0.22): 0.37 mₑ along b, 2.86 along a and 250 normal to the ab plane, with a harmonic mean of 0.99. Their density-of-states mass, with all bands and valleys, is 3.80 mₑ. At the edge's own wavevector, the next band lies 0.63 eV lower. Among the states within 0.1 eV of the edge, that vertical distance falls to about 0.47 eV."]}, "run_times": {"this_property": ["r²SCAN single point with band energies, 6 runs (14 atoms, 30 k-points): from 9 s (bands at 57 k-points) to 24 s (bands at 234 k-points) on 16 vCPUs (Intel Xeon), summing to 1.9 min.", "r²SCAN single point with band energies (14 atoms, 30 k-points, bands at 1 k-point): 9 s on 4 vCPUs (Intel Xeon).", "BoltzTraP2, band interpolation and Boltzmann transport (14 atoms, 4 bands, 673 irreducible k-points): 30 s on 4 vCPUs (AMD EPYC).", "Together these used 33 vCPU-minutes."]}}